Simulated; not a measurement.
{"series": "RhF6* + Si* → RhF5* + SiF* on Rh(111)", "what_changes": "the layer that covers the face", "about": "These values are gathered from the members' own records, and the series may have further members that aren't given here. A pair of members is compared in the methods that have both. The methods disagree on it if two put it in opposite orders, each by more than any stated margin, and it's otherwise too close to tell if one is within that margin. Signs are counted likewise. A percentage is null where the mean size is within the margin. Agreement between methods doesn't show that they're right.", "quantities": [{"quantity": "the top above the reactants, in eV", "methods_and_checks": ["Plane-wave PAW DFT. rev-vdW-DF2 made the structures and vibrations, from starts that learned potentials proposed, and r²SCAN+rVV10, optB88-vdW and RPBE are single points on those structures. optB88-vdW is close kin to rev-vdW-DF2, so their agreement shows little. RPBE has no dispersion, so it binds large fragments too weakly, to the slab and to each other. A star marks what is adsorbed. Energies are electronic, with no zero-point energy unless they say so. PET-MAD ran with D3 dispersion. A covered cell keeps its whole layer, and no barrier to getting through that is counted. Against 15 barriers of small molecules on Ru, Rh, Ir and NiAl, derived from measurements (three are those of functionals that match molecular beams, one of them RPBE), the mean absolute error was 0.41 eV (46% of the mean size) in rev-vdW-DF2, 0.50 (55%) in r²SCAN+rVV10, 0.35 (39%) in optB88-vdW and 0.16 (18%) in RPBE. On average rev-vdW-DF2 put the 7 from the gas 0.56 eV (77%) too low, the 5 splittings on the surface 0.29 eV (31%) too low and the 3 recombinations 0.28 eV (22%) too high. In rev-vdW-DF2, 29 differences between them of over 0.2 eV (0.87 on average) were 58% off, and 86% had the right sign. So rev-vdW-DF2 missed our pass mark (0.2 eV and 25%, with differences under 50% off and 85% right in sign). RPBE met it. Trends between faces are barely tested. No measured case had a halogen, a precursor or a large ligand, or was on Mo or a silicide. That check is of clean faces. Among spectators only two values were checked, water's binding among O on Ru and CO's barrier to burning among O on Rh (with 0.44 of a layer, against the measured 0.5), and the mean absolute error was 0.18 eV (20% of the mean size) in rev-vdW-DF2, 0.33 (37%) in r²SCAN+rVV10, 0.18 (21%) in optB88-vdW and 0.27 (30%) in RPBE. These are too few for a pass."], "members": [{"member": "none", "rev-vdW-DF2": -0.05, "r²SCAN+rVV10": -0.01, "optB88-vdW": -0.08, "RPBE": 0.11}, {"member": "Si*, 10 in the cell, or 9.9 a nm²", "note": "On the lowest proposed path DFT couldn't converge this step's saddle, so the barrier is only an estimate, which may be too high or too low. Its own record lists doubts.", "rev-vdW-DF2": 0.67, "r²SCAN+rVV10": 0.55, "optB88-vdW": 0.63, "RPBE": 0.48}], "agreement": {"margin": 0.05, "all methods but RPBE": {"on_each_member's_sign": {"agree": 1, "disagree": 0, "too_close_to_tell": 1}, "on_each_pair's_order": {"agree": 1, "disagree": 0}}, "all methods": {"on_each_member's_sign": {"agree": 1, "disagree": 1}, "on_each_pair's_order": {"agree": 1, "disagree": 0}}, "r²SCAN+rVV10 against rev-vdW-DF2": {"on_each_member's_sign": {"agree": 1, "disagree": 0, "too_close_to_tell": 1}, "on_each_pair's_order": {"agree": 1, "disagree": 0}, "mean_difference": -0.04, "mean_absolute_difference_as_percent_of_the_mean_size": 22.2, "mean_absolute_difference_in_changes_between_members_as_percent_of_their_mean_size": 22.2}, "optB88-vdW against rev-vdW-DF2": {"on_each_member's_sign": {"agree": 1, "disagree": 0, "too_close_to_tell": 1}, "on_each_pair's_order": {"agree": 1, "disagree": 0}, "mean_difference": -0.035, "mean_absolute_difference_as_percent_of_the_mean_size": 9.7, "mean_absolute_difference_in_changes_between_members_as_percent_of_their_mean_size": 1.4}, "RPBE against rev-vdW-DF2": {"on_each_member's_sign": {"agree": 1, "disagree": 0, "too_close_to_tell": 1}, "on_each_pair's_order": {"agree": 1, "disagree": 0}, "mean_difference": -0.015, "mean_absolute_difference_as_percent_of_the_mean_size": 48.6, "mean_absolute_difference_in_changes_between_members_as_percent_of_their_mean_size": 48.6}}}]}